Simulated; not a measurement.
{"series": "Rh(cod)* → Rh(cyclo[CCH2CH2CHCHCH2CH2CH])* + H* (cod is 1,5-cyclooctadiene, C8H12), on the clean faces of conductors", "what_changes": "the face", "about": "These values are gathered from the members' own records, and the series may have further members that aren't given here. A pair of members is compared in the methods that have both. The methods disagree on it if two put it in opposite orders, each by more than any stated margin, and it's otherwise too close to tell if one is within that margin. Signs are counted likewise. A percentage is null where the mean size is within the margin. Agreement between methods doesn't show that they're right.", "quantities": [{"quantity": "the reaction's energy, in eV", "methods_and_checks": ["Plane-wave PAW DFT. rev-vdW-DF2 made the structures and vibrations, from starts that learned potentials proposed, and r²SCAN+rVV10, optB88-vdW and RPBE are single points on those structures. optB88-vdW is close kin to rev-vdW-DF2, so their agreement shows little, and RPBE has no dispersion, so it binds large fragments too weakly. A star marks what is adsorbed. Each fragment is alone in its cell on a clean face, where a film that grows is crowded and rough. Energies are electronic, with no zero-point energy unless they say so. Against 9 binding energies of H, O and small molecules on Ru, Rh and Ir, derived from measurements, the mean absolute error was 0.33 eV (29% of the mean size) in rev-vdW-DF2, 0.49 (43%) in r²SCAN+rVV10, 0.33 (29%) in optB88-vdW and 0.29 (25%) in RPBE. In rev-vdW-DF2, all of them were too strong. RPBE's error is mostly that of NH₃ and two alkanes, which it binds too weakly or not at all. In rev-vdW-DF2, 7 differences between them of over 0.2 eV (0.61 on average) were 25% off, and 100% had the right sign. So rev-vdW-DF2 missed our pass mark (0.2 eV and 25%, with differences under 50% off and 85% right in sign). Trends between faces are barely tested. No measured case had a halogen, a precursor or a large ligand, or was on Mo or a compound. In all 26 whole reactions that were checked against tabulated enthalpies (of metal halides, carbonyls and RuO₄), all four methods put the way from the gaseous precursor to the film too far uphill, by a mean 1.6 to 1.9 eV a molecule (47% to 57% of the mean size). Their spread doesn't show this error, and how it's shared among the steps is unknown."], "members": [{"member": "Rh(100)", "rev-vdW-DF2": -0.18, "r²SCAN+rVV10": -0.38, "optB88-vdW": 0.01, "RPBE": 0.41}, {"member": "Rh(211)", "rev-vdW-DF2": -0.23, "r²SCAN+rVV10": -0.29, "optB88-vdW": -0.15, "RPBE": -0.15}], "agreement": {"margin": 0.05, "all methods but RPBE": {"on_each_member's_sign": {"agree": 1, "disagree": 0, "too_close_to_tell": 1}, "on_each_pair's_order": {"agree": 0, "disagree": 1}}, "all methods": {"on_each_member's_sign": {"agree": 1, "disagree": 1}, "on_each_pair's_order": {"agree": 0, "disagree": 1}}, "r²SCAN+rVV10 against rev-vdW-DF2": {"on_each_member's_sign": {"agree": 2, "disagree": 0}, "on_each_pair's_order": {"agree": 0, "disagree": 0, "too_close_to_tell": 1}, "mean_difference": -0.13, "mean_absolute_difference_as_percent_of_the_mean_size": 63.4, "mean_absolute_difference_in_changes_between_members_as_percent_of_their_mean_size": 280.0}, "optB88-vdW against rev-vdW-DF2": {"on_each_member's_sign": {"agree": 1, "disagree": 0, "too_close_to_tell": 1}, "on_each_pair's_order": {"agree": 0, "disagree": 0, "too_close_to_tell": 1}, "mean_difference": 0.135, "mean_absolute_difference_as_percent_of_the_mean_size": 65.9, "mean_absolute_difference_in_changes_between_members_as_percent_of_their_mean_size": 220.0}, "RPBE against rev-vdW-DF2": {"on_each_member's_sign": {"agree": 1, "disagree": 1}, "on_each_pair's_order": {"agree": 0, "disagree": 0, "too_close_to_tell": 1}, "mean_difference": 0.335, "mean_absolute_difference_as_percent_of_the_mean_size": 163.4, "mean_absolute_difference_in_changes_between_members_as_percent_of_their_mean_size": 1020.0}}}, {"quantity": "the barrier, as the rise from the reactants to the highest of them, the top and the products, in eV", "methods_and_checks": ["Plane-wave PAW DFT. rev-vdW-DF2 made the structures and vibrations, from starts that learned potentials proposed, and r²SCAN+rVV10, optB88-vdW and RPBE are single points on those structures. optB88-vdW is close kin to rev-vdW-DF2, so their agreement shows little, and RPBE has no dispersion, so it binds large fragments too weakly. A star marks what is adsorbed. Each fragment is alone in its cell on a clean face, where a film that grows is crowded and rough. Energies are electronic, with no zero-point energy unless they say so. Against 15 barriers of small molecules on Ru, Rh, Ir and NiAl, derived from measurements (three are those of functionals that match molecular beams, one of them RPBE), the mean absolute error was 0.41 eV (46% of the mean size) in rev-vdW-DF2, 0.50 (55%) in r²SCAN+rVV10, 0.35 (39%) in optB88-vdW and 0.16 (18%) in RPBE. On average rev-vdW-DF2 put the 7 from the gas 0.56 eV (77%) too low, the 5 splittings on the surface 0.29 eV (31%) too low and the 3 recombinations 0.28 eV (22%) too high. In rev-vdW-DF2, 29 differences between them of over 0.2 eV (0.87 on average) were 58% off, and 86% had the right sign. So rev-vdW-DF2 missed our pass mark (0.2 eV and 25%, with differences under 50% off and 85% right in sign). RPBE met it. Trends between faces are barely tested. No measured case had a halogen, a precursor or a large ligand, or was on Mo or a silicide. In all 26 whole reactions that were checked against tabulated enthalpies (of metal halides, carbonyls and RuO₄), all four methods put the way from the gaseous precursor to the film too far uphill, by a mean 1.6 to 1.9 eV a molecule (47% to 57% of the mean size). Their spread doesn't show this error, and how it's shared among the steps is unknown."], "members": [{"member": "Rh(100)", "rev-vdW-DF2": 0.39, "r²SCAN+rVV10": 0.24, "optB88-vdW": 0.59, "RPBE": 0.97}, {"member": "Rh(211)", "rev-vdW-DF2": 0.23, "r²SCAN+rVV10": 0.22, "optB88-vdW": 0.32, "RPBE": 0.3}], "agreement": {"margin": 0.05, "all methods but RPBE": {"on_each_member's_sign": {"agree": 2, "disagree": 0}, "on_each_pair's_order": {"agree": 0, "disagree": 0, "too_close_to_tell": 1}}, "all methods": {"on_each_member's_sign": {"agree": 2, "disagree": 0}, "on_each_pair's_order": {"agree": 0, "disagree": 0, "too_close_to_tell": 1}}, "r²SCAN+rVV10 against rev-vdW-DF2": {"on_each_member's_sign": {"agree": 2, "disagree": 0}, "on_each_pair's_order": {"agree": 0, "disagree": 0, "too_close_to_tell": 1}, "mean_difference": -0.08, "mean_absolute_difference_as_percent_of_the_mean_size": 25.8, "mean_absolute_difference_in_changes_between_members_as_percent_of_their_mean_size": 87.5}, "optB88-vdW against rev-vdW-DF2": {"on_each_member's_sign": {"agree": 2, "disagree": 0}, "on_each_pair's_order": {"agree": 1, "disagree": 0}, "mean_difference": 0.145, "mean_absolute_difference_as_percent_of_the_mean_size": 46.8, "mean_absolute_difference_in_changes_between_members_as_percent_of_their_mean_size": 68.7}, "RPBE against rev-vdW-DF2": {"on_each_member's_sign": {"agree": 2, "disagree": 0}, "on_each_pair's_order": {"agree": 1, "disagree": 0}, "mean_difference": 0.325, "mean_absolute_difference_as_percent_of_the_mean_size": 104.8, "mean_absolute_difference_in_changes_between_members_as_percent_of_their_mean_size": 318.8}}}]}